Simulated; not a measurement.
{"formula": "Mg3WO6", "space_group": "R-3", "property": "surface energy and band edges", "of": {"face": "(1 1 -2 0)", "termination": "half a plane of Mg, with O at 0.54 Å beneath it as cut"}, "method": {"name": "r²SCAN on a slab, with HSE06 for the band edges that are marked so", "program": "dft", "known_error": "In our tests on ten faces, ionisation energies were on average 0.4 eV off in HSE06 and 0.8 in r²SCAN, and up to 1.1 and 1.7 too low (MgO), and seven faces' affinities 0.3 and 0.4 eV off on average, and up to 0.9 and 1.2; the surface energy is untested."}, "notes": ["The band edges are the crystal's own, and leave out the face's states in the gap.", "The cut leaves half of one plane on each side, and a face that ends in a whole plane can have very different values.", "The cut breaks 23.7 Mg–O (2.03 to 2.22 Å) bonds per nm², for the two new faces together.", "The slab is bare and stoichiometric. A learned potential (PET-OMat) chose its cut and starting positions, from which r²SCAN relaxed it, with its middle held. A reconstruction may have been missed.", "The remaining notes are on the crystal's structure and ground state.", "In a wide-gap oxide of Ti, V, Nb, Ta, Mo or W, the gap in r²SCAN is typically 0 to 15% below the measured edge of absorption, by our tests.", "With spin–orbit coupling a gap in r²SCAN is usually too narrow, so it needn't be nearer the real one than the gap without."], "values": {"surface_energy_J_per_m2": 1.24, "ionisation_energy_eV": 5.72, "electron_affinity_eV": 1.96, "ionisation_energy_hse06_eV": 6.46, "electron_affinity_hse06_eV": 1.63, "gap_at_face_eV": 3.37, "filled_surface_states_above_valence_top_eV": 0.12, "empty_surface_states_below_conduction_bottom_eV": 0.27, "tensile_surface_stress_averaged_over_directions_N_per_m": -0.4, "outer_atoms_move_out_from_slab_middle_A": {"Mg": -0.48}}, "structure": {"cell": {"a": 8.619, "c": 10.155}, "sites": [["Mg", "18f", 0.0423, 0.2698, 0.2075], ["W", "3a", 0, 0, 0], ["W", "3b", 0, 0, 0.5], ["O", "18f", 0.0211, 0.1862, 0.8859], ["O", "18f", 0.0248, 0.1979, 0.3974]], "relaxed_in": "r²SCAN", "starting_structure": "a calculated one from the Alexandria database", "slab": {"atoms": 100, "thickness_A": 21.5, "surface_cell": {"a": 6.02, "b": 8.4, "gamma": 92.1}}}, "ground_state": {"method": "r²SCAN", "program": "dft", "energy_above_hull_meV_per_atom": 33, "magnetic_order": "none"}, "notes_on_the_results": {"notes": ["The values leave out spin–orbit coupling, which takes the crystal's gap from 3.76 to 3.66 eV, and can move both band edges.", "Another cut of this face gives 1.11 J/m², as the mean of its two sides."]}, "run_times": {"this_property": ["The learned potential PET-OMat, first guess at the structure, which DFT may not use (20 atoms): 17 s on 4 vCPUs (AMD EPYC).", "The learned potential PET-OMat, screening and relaxations of candidate slabs, 4 runs: from 3.1 min (at most 128 atoms, 1 face) to 9.1 min (at most 128 atoms, 13 faces) on 16 vCPUs, summing to 19 min.", "r²SCAN relaxation in a fixed cell, 8 runs (cell with vacuum): from 17 s (60 atoms, 6 k-points, 6 steps) to 91 s (180 atoms, 3 k-points, 7 steps) on 16 vCPUs (AMD EPYC), summing to 6.0 min.", "r²SCAN single point, 13 runs (cell with vacuum): from 10 s (60 atoms, 4 k-points) to 1.8 min (180 atoms, 8 k-points) on 16 vCPUs (AMD EPYC), summing to 8.3 min.", "r²SCAN single point, 3 runs (20 atoms): from 15 s to 22 s (both of those: 72 k-points) on 4 vCPUs (AMD EPYC), summing to 56 s.", "r²SCAN single point with band energies, 4 runs (cell with vacuum): from 65 s (100 atoms, 12 k-points, bands at 20 k-points) to 4.5 min (180 atoms, 8 k-points, bands at 11 k-points) on 16 vCPUs (AMD EPYC), summing to 9.4 min.", "r²SCAN single point with band energies, 2 runs (20 atoms, bands at 1 k-point): 6 s (3×3×3 k-mesh) and 6 s (32 k-points) on 4 vCPUs (AMD EPYC).", "HSE06 single point with band energies (20 atoms, 3×3×3 k-mesh, bands at 5 k-points): 20 s on 16 vCPUs (AMD EPYC).", "HSE06 single point, 4 runs (cell with vacuum): from 52 s (60 atoms, 4 k-points) to 2.2 min (120 atoms, 2 k-points) on 16 vCPUs (AMD EPYC), summing to 4.9 min.", "Together these used 13 vCPU-hours.", "These runs were for 4 cuts of its faces together."]}}